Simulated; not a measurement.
{"formula": "CsKCdCl4", "space_group": "P2_1/m", "property": "orbital make-up of the electronic states", "method": {"name": "r²SCAN+rVV10, with Löwdin's projections of the states", "program": "our DFT code", "known_error": "In our tests on 61 crystals, our DFT code and VASP agreed within 0.05 eV on a centre and 1 point on a share nine times in ten, but another choice of orbitals often changes a share by 10 to 60% of itself, and typically moves a centre by 0.1 eV, or by 0.3 for an early metal's d and 0.7 for a metal's p."}, "notes": ["Our DFT code projects the states on free atoms' orbitals, made orthogonal by Löwdin's method, and our own script averages over energy, so counts and shares are approximate.", "A shell's centre is the mean energy of the middle 80% of its filled states, over all its element's atoms, and its marks are the means around their 10% and 90% points. Its count includes its share of the bonds, so a formally empty shell has one too.", "In our tests against measurement (in arXiv:1505.05245 and arXiv:2007.11150), r²SCAN put the d states of Zn and Cd 1.6 to 3.2 eV too high.", "Energies are from the valence-band top, and states are counted down to −17 eV. A shell may have gaps between its marks, so its centre is a mean and needn't be a level. Weight in a distant band can pull a mark far out, and the centre too.", "The shares of the highest filled and the lowest empty state are means over any states that are degenerate with them. Those within 0.3 eV can differ, since a flatter band nearby can outweigh that state.", "The empty d shell of Cs isn't projected on, so the other atoms' shares take in part of that weight.", "These states are calculated without spin–orbit coupling, which would split Cs 5p.", "The remaining notes are on the crystal's structure and ground state.", "The gap of a halide in r²SCAN+rVV10 is typically 25 to 35% too narrow, by our tests."], "caution": "Some of these results are doubtful; see the notes after them.", "structure": {"cell": {"a": 7.28, "b": 7.14, "c": 9.303, "beta": 108.28}, "sites": [["Cs", "2e", 0.2444, 0.25, 0.4421], ["K", "2e", 0.2769, 0.25, 0.9421], ["Cd", "2e", 0.7313, 0.25, 0.8221], ["Cl", "2e", 0.9118, 0.25, 0.6384], ["Cl", "2e", 0.942, 0.25, 0.085], ["Cl", "4f", 0.5054, 0.0097, 0.2295]], "relaxed_in": "r²SCAN+rVV10", "starting_structure": "a calculated one from the Alexandria database"}, "values": {"filled_shells": {"Cs 5p": {"electrons_per_atom": 6.0, "centre_eV": -6.06, "lower_mark_eV": -6.3, "upper_mark_eV": -5.9}, "K 3p": {"electrons_per_atom": 6.0, "centre_eV": -11.35, "lower_mark_eV": -11.4, "upper_mark_eV": -11.3}, "Cd 4d": {"electrons_per_atom": 10.0, "centre_eV": -6.56, "lower_mark_eV": -6.7, "upper_mark_eV": -5.8}, "Cl 3p": {"electrons_per_atom": 5.7, "centre_eV": -1.05, "lower_mark_eV": -2.4, "upper_mark_eV": -0.5}}, "shares_within_0.3_eV_of_the_valence_band_top_percent": {"Cl 3p": 95, "Cd 4d": 3, "the rest": 1}, "shares_within_0.3_eV_of_the_conduction_band_bottom_percent": {"Cl 3p": 15, "the rest": 85}, "shares_of_the_highest_filled_state_percent": {"Cl 3p": 96, "Cd 4d": 3, "the rest": 1}, "shares_of_the_lowest_empty_state_percent": {"Cl 3p": 12, "the rest": 88}}, "ground_state": {"method": "r²SCAN+rVV10", "program": "our DFT code", "energy_above_hull_meV_per_atom": 63, "magnetic_order": "none"}, "notes_on_the_results": {"notes": ["The highest energy at which Cs 5p holds most of the states is −5.96 eV, and the next band begins 2.65 eV above that. The highest energy at which K 3p holds most of the states is −11.26 eV, and the next band begins 4.55 eV above that.", "The rest of the states lies in shells that aren't named, such as most elements' outer s, or in no orbital, as between the atoms. At the conduction-band bottom it is so large that the named shells are a poor description. Most metals' empty p shells aren't projected on, so their neighbours' counts and shares take in part of that weight."]}, "run_times": {"this_property": ["Our DFT code, r²SCAN+rVV10 single point with density of states (14 atoms, 48 k-points, 448-point k-mesh for the density of states): 58 s on 16 vCPUs (Intel Xeon)."]}}